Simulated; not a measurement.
{"property": "energy of a planar fault", "host": "InP", "host_structure": "zinc-blende", "fault": "inclusion of four hexagonally stacked layers on (1 1 1)", "series": ["The inclusion of four hexagonally stacked layers on (1 1 1) in zinc-blende crystals", "Planar faults in zinc-blende InP"], "definition": "The energy is the excess over the perfect crystal, for each unit of the fault's area. The energy is the whole inclusion's, with both its faces.", "method": "r²SCAN, with plane waves and PAW, in a periodic cell of 32 atoms with no vacuum, and one fault in its 55 Å. The stacking defines the structure, so none was searched for. The atoms and the cell relaxed along the normal, keeping the threefold symmetry. The plane waves faded out smoothly about a cutoff of 360 eV, with Gaussian smearing of 0.01 eV, and energies are taken to zero width. It was relaxed on 7×7×1 k-points, and its energy is on 11×11×1. The DFT code's search for lower electronic states ran on each final structure, and included magnetic ones. HSE06, PBEsol and LDA repeated it as single points on r²SCAN's structures, at 300, 300 and 300 eV. The structures were scaled by 0.995 for PBEsol and 0.987 for LDA, which brings the pure host to that functional's own volume. HSE06 took the coarser mesh, and its energies add r²SCAN's change from that to the finer one. TASK gave band edges alone. There is no spin–orbit coupling, and no vibration or temperature. Neighbours are listed out to 3.12 Å, or to 1.22 times the nearest one's distance if that is more.", "known_errors": "Against measured intrinsic, I2 and single Shockley faults in 20 semiconductors, the median error was 10% (6 mJ/m²) in r²SCAN, 11% in HSE06, 18% in PBEsol and 29% in LDA. r²SCAN missed by a factor of 1.7 to 4.6 in ZnO, where it was low, and in GaN, InN, BeO, ZnS and ZnSe, where it was high. Other stackings' energies weren't checked. Cells half as long again moved 14 faults' energies by 1.2 mJ/m² (0.5%) on average, and at most by 9 (2.5%).", "fault_energy_mJ_per_m2": {"r2SCAN": 41.4, "HSE06": 35.7, "PBEsol": 41.1, "LDA": 47.7}, "agreement": "The methods agree on the sign. They span 12, or 29% of their mean size.", "band_edges": {"about": "These are one-electron levels of the repeated cell, with no exciton. Each shift is from the perfect crystal's edge, aligned by the atoms' potentials midway between faults, and a narrowing over the gap means that the bands overlap. r²SCAN looked for the edges at the crystal's valleys and along lines of the plane's zone, and the other functionals took its best k-points, which are in the cell's first two reciprocal vectors. A share is a level's within 8 Å of a fault's middle, where 31% of the atoms lie. A level that the fault binds weakly or repels depends on the faults' spacing, and on the field that their steps of potential leave between them. A shift away from the gap comes from the repetition, and a lone fault has none. Against 12 measured falls of an exciton's energy at stacking faults, HSE06's narrowing had a median error of 23% (0.03 eV). It was within 15% for six of seven faults in 4H-SiC and 78% too large for the (4,1) fault, and 31 to 52% too small in GaN, ZnO and GaAs. Other boundaries' levels weren't checked. Cells half as long again moved five narrowings by 0.02 eV (14%) on average, and more than doubled 3C-SiC's, which is polar.", "HSE06": {"perfect_gap_eV": 1.35, "narrowing_eV": 0.0, "last_filled_level": {"shift_eV": 0.021, "share_near_a_fault": 0.59, "k_in_the_plane": [0.0, 0.0]}, "first_empty_level": {"shift_eV": 0.021, "share_near_a_fault": 0.25, "k_in_the_plane": [0.0, 0.0]}}, "r2SCAN": {"perfect_gap_eV": 1.03, "narrowing_eV": -0.002, "last_filled_level": {"shift_eV": 0.019, "share_near_a_fault": 0.58, "k_in_the_plane": [0.0, 0.0]}, "first_empty_level": {"shift_eV": 0.021, "share_near_a_fault": 0.25, "k_in_the_plane": [0.0, 0.0]}}, "TASK": {"perfect_gap_eV": 1.811, "narrowing_eV": -0.005, "last_filled_level": {"shift_eV": 0.017, "share_near_a_fault": 0.53, "k_in_the_plane": [0.0, 0.0]}, "first_empty_level": {"shift_eV": 0.022, "share_near_a_fault": 0.23, "k_in_the_plane": [0.0, 0.0]}}, "agreement_on_the_narrowing": "Every method is within 0.01 of zero."}, "rise_in_an_electron's_potential_energy_across_the_fault_towards_the_cation_face_eV": {"r2SCAN": 0.061, "HSE06": 0.076, "PBEsol": 0.047, "LDA": 0.034}, "at_the_fault_r2SCAN": {"energy_for_each_cell_of_the_plane_meV": 39.0, "area_of_that_cell_ang2": 15.11, "on_the_coarser_mesh_mJ_per_m2": 40.8, "expansion_along_the_normal_ang": 0.036, "before_relaxing_mJ_per_m2": 42.1, "layers_by_cubic_or_hexagonal_stacking": "cccccchhhhcccccc", "nearest_inequivalent_atoms": [{"element": "P", "height_ang": -3.85, "stacking": "hexagonal", "neighbours_ang": "3 In at 2.559, 1 In at 2.564", "bader_charge_e": -0.98}, {"element": "In", "height_ang": -2.99, "stacking": "hexagonal", "neighbours_ang": "4 P at 2.560", "bader_charge_e": 0.98}, {"element": "P", "height_ang": -0.43, "stacking": "hexagonal", "neighbours_ang": "4 In at 2.560", "bader_charge_e": -0.98}, {"element": "In", "height_ang": 0.43, "stacking": "hexagonal", "neighbours_ang": "3 P at 2.559, 1 P at 2.564", "bader_charge_e": 0.98}, {"element": "P", "height_ang": 2.99, "stacking": "hexagonal", "neighbours_ang": "3 In at 2.559, 1 In at 2.564", "bader_charge_e": -0.98}, {"element": "In", "height_ang": 3.85, "stacking": "hexagonal", "neighbours_ang": "3 P at 2.559, 1 P at 2.564", "bader_charge_e": 0.98}]}, "perfect_crystal_r2SCAN": {"space_group": "F-43m (216)", "unstrained_cell_to_which_the_indices_refer": {"a_ang": 5.907, "b_ang": 5.907, "c_ang": 5.907, "alpha": 90.0, "beta": 90.0, "gamma": 90.0}, "bulk_modulus_at_fixed_shape_and_sites_GPa": 68, "unstrained_gap_eV": 1.03, "atoms": [{"element": "P", "neighbours_ang": "4 In at 2.558", "bader_charge_e": -0.98}, {"element": "In", "neighbours_ang": "4 P at 2.558", "bader_charge_e": 0.98}]}, "structure_r2SCAN": {"space_group": "P3m1 (156)", "cell_ang": [[4.177, 0.0, 0.0], [2.088, 3.617, 0.0], [0.0, 0.0, 54.601]], "atoms_ang": ["In 0.000 0.000 -0.019", "P 0.000 0.000 2.540", "In 4.177 2.411 3.392", "P 4.177 2.411 5.950", "In 2.088 1.206 6.802", "P 2.088 1.206 9.360", "In 0.000 0.000 10.212", "P 0.000 0.000 12.770", "In 4.177 2.411 13.623", "P 4.177 2.411 16.181", "In 2.088 1.206 17.033", "P 2.088 1.206 19.590", "In 0.000 0.000 20.446", "P 0.000 0.000 23.011", "In 2.088 1.206 23.867", "P 2.088 1.206 26.430", "In 0.000 0.000 27.286", "P 0.000 0.000 29.850", "In 2.088 1.206 30.706", "P 2.088 1.206 33.270", "In 0.000 0.000 34.122", "P 0.000 0.000 36.679", "In 4.177 2.411 37.531", "P 4.177 2.411 40.089", "In 2.088 1.206 40.942", "P 2.088 1.206 43.500", "In 0.000 0.000 44.352", "P 0.000 0.000 46.910", "In 4.177 2.411 47.762", "P 4.177 2.411 50.320", "In 2.088 1.206 51.173", "P 2.088 1.206 53.731"]}, "run_times": ["r²SCAN relaxation of the perfect crystal, in the DFT code (2 atoms): 7 s on 8 vCPUs (AMD EPYC).", "r²SCAN relaxation of a fault, with single points of it and of the perfect crystal, in the DFT code (32 atoms): 122 s on 16 vCPUs (AMD EPYC).", "HSE06 single points on r²SCAN's structures, in the DFT code (32 atoms): 546 s on 16 vCPUs (Intel Xeon).", "PBEsol search for the perfect crystal's volume, in the DFT code (2 atoms): 4 s on 8 vCPUs (AMD EPYC).", "PBEsol single points on r²SCAN's structures, in the DFT code (32 atoms): 132 s on 16 vCPUs (Intel Xeon 6975P-C).", "LDA search for the perfect crystal's volume, in the DFT code (2 atoms): 4 s on 8 vCPUs (AMD EPYC).", "LDA single points on r²SCAN's structures, in the DFT code (32 atoms): 69 s on 16 vCPUs (AMD EPYC).", "TASK single points on r²SCAN's structures, in the DFT code (32 atoms): 126 s on 16 vCPUs (AMD EPYC)."]}